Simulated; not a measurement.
{"material": "amorphous SiO₂/largely crystalline HfO₂ with an oxide layer of 50% La and 50% Lu", "family": "dipole layers between amorphous silica and largely crystalline hafnia", "design": {"dopant": "La", "codopant": "Lu", "share": 50}, "added_cations_1e14_per_cm2": {"La": 3.63, "Lu": 3.63}, "method": "Learned potentials made this structure. NEP89 quenched the two films, and PET-MAD relaxed them, and then, with every mass set to 25 u, melted the middle of the stack at 5000 K, held it at 3200 K for 4.5 ps, cooled it to 1400 K in 9 ps and then to 100 K, and relaxed it. r²SCAN at 500 eV (PAW, Γ point, dipole correction) then relaxed it for up to 12 steps, towards 0.12 eV/Å. Atoms tagged 0 stayed where the potentials put them, and those tagged 2 moved as one body. The undoped stacks' and crystalline oxides' values were calculated beforehand in the DFT code, with the same PAW files. A threshold shift is the vacuum step of a blank, which is the same stack with a layer of HfO₂, less this stack's.", "check_against_measurements": "This method missed its check: for six elements, differences between mean shifts were 0.32 V off, where 0.25 was allowed and predicting no change gives 0.44. That supports a large change's direction, and not its size. The other quantities are unchecked. No measured shift was compared for Lu.", "limits": "There is no silicon channel, gate metal or fixed charge, and the layer was put at the interface by hand. The potentials have no explicit long-range electrostatics. PET-MAD's energies favour large dipoles more than r²SCAN's do, so it probably exaggerates differences between layers. The slab's free faces can set its gap. The melt's height is fixed by an assumed volume for each oxide, which the added thickness mostly repeats.", "note": "This is one small glass. Its step scatters from glass to glass by 0.6 to 1.2 V, depending on the layer, so only the mean of many is a prediction. A state's shares are as the DFT code divides it among the atoms, and another division would give other shares.", "zero_of_the_shifts": "The blank only adds HfO₂ to HfO₂, which should shift nothing, yet its vacuum step lies 0.26 ± 0.05 V from that of the stack with no layer, for an unknown cause. So the zero of these shifts is unsure by about that much, and those from the blank were mostly more negative than the measured ones.", "threshold_shift_of_all_cells_V": {"mean": -0.413, "standard_error": 0.068, "cells": 128, "mean_from_the_stack_with_no_layer": -0.148}, "r2SCAN": {"vacuum_step_hafnia_less_silica_eV": -0.069, "slab_gap_eV": 3.875, "highest_filled_state_shares": {"Si": 0.0, "O": 0.95, "Hf": 0.05, "Lu": 0.0, "La": 0.0}, "lowest_empty_state_shares": {"Si": 0.2, "O": 0.58, "Hf": 0.01, "Lu": 0.14, "La": 0.08}, "threshold_shift_V": -1.714, "largest_force_left_eV_per_angstrom": 0.087, "dopants": {"La": {"effective_coordination_number": 5.22, "oxygen_bond_angstrom": 2.429, "share_of_its_oxygens_on_Si": 0.52, "share_of_its_oxygens_on_Hf": 0.56}, "Lu": {"effective_coordination_number": 5.65, "oxygen_bond_angstrom": 2.224, "share_of_its_oxygens_on_Si": 0.48, "share_of_its_oxygens_on_Hf": 0.62}}, "Si_O_Si_bridges": 40, "oxygens_on_one_Si": 16, "O_O_bonds": 0}, "structure_from_the_learned_potentials": {"cell_angstrom": [10.5, 10.5, 29.0], "elements": "Si Si Si O O Si O Si O O O O O Si O Si O Si O O O Si O O Si O O O O O Si Si Si O Si Si O Si O O O O Si O Si O O O O O Si Si O O O Si Si O O O Si O O Si O O O O O O O O O O Hf O Hf Hf Hf O O Hf O O O O O O Hf Hf O Hf Hf O O Hf Hf O O Hf Hf Hf O O O Hf O Hf O Hf Hf O O O O O Hf O O Hf O O O O O O O O O O Hf O O O O O Hf O O Hf O O O Hf O O O Lu La O O La O O O Lu O La Lu O O Lu O La", "tags": "01111111100001010101110111110010001100111110011111000000000100001001011121112222112112211221212212122121211122121112112211112121121122212122222111111111111111111111", "positions_angstrom": [[6.223, 4.49, 6.484], [5.787, 4.236, 9.521], [8.247, 2.809, 10.632], [2.8, 7.976, 15.812], [7.71, 8.52, 12.948], [0.954, 5.757, 10.892], [0.869, 4.95, 9.448], [2.929, 6.352, 16.283], [1.72, 4.961, 12.029], [4.187, 0.811, 5.833], [7.568, 8.087, 5.935], [6.368, 3.982, 8.012], [7.666, 4.291, 5.736], [4.129, 8.748, 11.826], [9.73, 7.758, 7.416], [4.189, 2.288, 11.3], [4.166, 2.169, 8.028], [5.314, 2.821, 14.06], [9.373, 4.705, 7.67], [5.609, 1.548, 15.056], [7.124, 9.707, 10.774], [8.72, 1.492, 13.368], [4.89, 8.663, 6.288], [8.806, 1.834, 14.961], [6.82, 9.771, 12.427], [5.291, 5.754, 9.47], [7.374, 6.837, 10.624], [8.448, 2.758, 12.271], [3.679, 10.112, 8.127], [10.27, 10.38, 7.144], [7.359, 0.019, 9.362], [9.988, 9.17, 8.158], [6.169, 7.696, 6.744], [6.127, 0.39, 8.309], [6.042, 7.13, 9.806], [3.928, 8.767, 14.812], [9.416, 6.224, 5.387], [9.2, 7.764, 5.882], [9.597, 3.265, 9.93], [3.48, 8.24, 13.26], [2.838, 9.39, 11.004], [9.965, 6.272, 11.424], [1.489, 8.668, 10.32], [8.571, 9.499, 8.835], [10.389, 3.931, 8.683], [4.927, 7.881, 10.748], [7.874, 1.434, 9.902], [7.088, 3.935, 10.494], [1.792, 7.098, 10.424], [7.388, 0.594, 13.118], [9.216, 4.729, 6.04], [3.746, 9.859, 6.507], [6.428, 7.874, 8.368], [5.076, 3.48, 5.878], [2.205, 9.547, 5.966], [0.645, 10.102, 5.811], [0.906, 2.618, 6.141], [0.977, 9.071, 8.778], [0.717, 1.18, 5.339], [4.545, 3.488, 10.244], [3.995, 2.358, 6.407], [5.842, 6.102, 6.446], [2.51, 2.918, 6.015], [4.596, 0.791, 8.79], [4.568, 0.959, 10.372], [0.59, 2.769, 7.761], [10.373, 3.712, 5.464], [0.307, 9.165, 11.292], [10.183, 8.895, 5.116], [5.203, 9.806, 12.468], [5.358, 3.334, 16.989], [3.365, 10.314, 14.896], [9.7, 4.682, 22.062], [6.105, 4.544, 19.237], [8.132, 4.218, 18.853], [6.899, 10.151, 17.494], [0.951, 0.547, 22.355], [6.2, 8.456, 23.452], [2.696, 3.209, 23.454], [6.2, 9.93, 22.063], [4.455, 1.066, 17.668], [9.564, 1.268, 19.589], [6.199, 1.957, 21.87], [0.959, 0.781, 20.072], [4.253, 6.032, 20.204], [4.448, 1.912, 23.827], [0.95, 1.918, 23.828], [4.661, 0.605, 20.105], [5.169, 2.781, 18.917], [9.699, 3.211, 23.455], [2.701, 9.932, 22.069], [9.555, 7.225, 19.687], [6.196, 3.208, 23.454], [7.183, 2.261, 18.799], [0.95, 7.166, 23.828], [9.703, 8.46, 23.456], [3.586, 1.558, 15.903], [2.7, 1.96, 21.869], [2.405, 9.203, 18.676], [4.449, 0.546, 22.354], [4.447, 5.794, 22.348], [6.363, 9.889, 19.372], [6.203, 7.206, 21.865], [6.647, 6.551, 17.579], [7.945, 1.913, 23.826], [0.867, 8.731, 16.963], [2.518, 6.457, 17.888], [2.812, 0.716, 19.08], [7.95, 7.163, 23.821], [0.949, 5.799, 22.352], [6.146, 6.663, 19.588], [0.946, 4.36, 23.881], [7.972, 0.291, 20.279], [3.806, 3.208, 14.575], [7.985, 4.02, 16.863], [4.448, 4.354, 23.876], [0.189, 1.674, 16.167], [1.037, 6.404, 20.157], [9.706, 1.962, 21.871], [2.7, 8.458, 23.454], [4.916, 8.346, 19.403], [3.171, 2.861, 19.217], [5.441, 8.548, 15.208], [7.59, 8.219, 19.55], [7.948, 4.355, 23.877], [9.738, 3.242, 19.546], [9.702, 9.932, 22.068], [8.008, 5.819, 20.25], [0.409, 3.564, 16.883], [6.199, 4.679, 22.062], [2.93, 7.478, 19.694], [9.643, 5.697, 18.336], [4.451, 7.161, 23.821], [2.698, 7.209, 21.868], [9.71, 7.212, 21.868], [1.96, 1.256, 17.269], [7.948, 5.794, 22.35], [10.211, 8.716, 18.591], [2.696, 4.682, 22.066], [7.949, 0.544, 22.355], [4.452, 9.602, 23.879], [7.948, 9.604, 23.88], [0.952, 9.608, 23.884], [6.238, 5.058, 16.192], [10.104, 7.484, 16.15], [5.302, 2.446, 12.481], [7.772, 6.104, 15.137], [7.224, 1.707, 16.676], [7.57, 8.272, 16.131], [1.79, 5.514, 15.52], [1.602, 1.995, 14.705], [1.319, 4.262, 18.894], [10.052, 4.534, 14.087], [6.368, 4.03, 14.306], [2.743, 2.072, 11.935], [1.726, 4.08, 13.897], [9.358, 1.164, 17.622], [8.232, 5.191, 13.016], [8.908, 8.127, 11.22], [0.383, 10.141, 15.747], [10.04, 0.812, 12.849], [9.852, 5.342, 16.075], [4.408, 5.858, 15.984], [1.638, 0.272, 13.015]]}, "structure_after_r2SCAN": {"cell_angstrom": [10.5, 10.5, 29.0], "elements": "Si Si Si O O Si O Si O O O O O Si O Si O Si O O O Si O O Si O O O O O Si Si Si O Si Si O Si O O O O Si O Si O O O O O Si Si O O O Si Si O O O Si O O Si O O O O O O O O O O Hf O Hf Hf Hf O O Hf O O O O O O Hf Hf O Hf Hf O O Hf Hf O O Hf Hf Hf O O O Hf O Hf O Hf Hf O O O O O Hf O O Hf O O O O O O O O O O Hf O O O O O Hf O O Hf O O O Hf O O O Lu La O O La O O O Lu O La Lu O O Lu O La", "tags": "01111111100001010101110111110010001100111110011111000000000100001001011121112222112112211221212212122121211122121112112211112121121122212122222111111111111111111111", "positions_angstrom": [[6.223, 4.49, 6.484], [5.708, 4.265, 9.477], [8.193, 2.852, 10.55], [2.629, 8.167, 15.612], [7.641, 8.654, 12.96], [0.936, 5.828, 10.772], [0.889, 4.987, 9.35], [2.701, 6.543, 16.052], [1.694, 5.013, 11.891], [4.187, 0.811, 5.833], [7.568, 8.087, 5.935], [6.368, 3.982, 8.012], [7.666, 4.291, 5.736], [4.05, 8.825, 11.721], [9.73, 7.758, 7.416], [4.048, 2.35, 11.175], [4.166, 2.169, 8.028], [5.122, 2.993, 13.886], [9.373, 4.705, 7.67], [5.446, 1.725, 14.859], [7.097, 9.775, 10.754], [8.57, 1.544, 13.216], [4.89, 8.663, 6.288], [8.688, 1.982, 14.765], [6.718, 9.855, 12.391], [5.267, 5.795, 9.441], [7.303, 6.904, 10.696], [8.331, 2.826, 12.177], [3.679, 10.112, 8.127], [10.27, 10.38, 7.144], [7.364, 0.044, 9.338], [9.988, 9.17, 8.158], [6.169, 7.696, 6.744], [6.127, 0.39, 8.309], [6.008, 7.165, 9.804], [3.779, 8.915, 14.634], [9.416, 6.224, 5.387], [9.2, 7.764, 5.882], [9.579, 3.335, 9.94], [3.336, 8.327, 13.113], [2.81, 9.498, 10.875], [9.946, 6.378, 11.229], [1.494, 8.688, 10.29], [8.571, 9.499, 8.835], [10.389, 3.931, 8.683], [4.863, 7.946, 10.664], [7.908, 1.476, 9.795], [7.009, 3.957, 10.439], [1.849, 7.136, 10.359], [7.182, 0.72, 13.063], [9.216, 4.729, 6.04], [3.746, 9.859, 6.507], [6.428, 7.874, 8.368], [5.076, 3.48, 5.878], [2.205, 9.547, 5.966], [0.645, 10.102, 5.811], [0.906, 2.618, 6.141], [0.977, 9.071, 8.778], [0.717, 1.18, 5.339], [4.418, 3.551, 10.122], [3.995, 2.358, 6.407], [5.842, 6.102, 6.446], [2.51, 2.918, 6.015], [4.596, 0.791, 8.79], [4.571, 1.004, 10.351], [0.59, 2.769, 7.761], [10.373, 3.712, 5.464], [0.31, 9.158, 11.266], [10.183, 8.895, 5.116], [5.113, 9.859, 12.379], [5.177, 3.482, 16.713], [3.24, 10.467, 14.688], [9.395, 4.945, 21.729], [5.833, 4.79, 18.874], [7.897, 4.48, 18.559], [6.721, 10.378, 17.189], [0.646, 0.81, 22.022], [5.895, 8.719, 23.119], [2.391, 3.472, 23.122], [5.895, 10.193, 21.73], [4.278, 1.221, 17.449], [9.26, 1.548, 19.324], [5.894, 2.22, 21.537], [0.662, 1.028, 19.765], [3.965, 6.269, 19.882], [4.143, 2.176, 23.494], [0.644, 2.181, 23.494], [4.382, 0.84, 19.837], [4.963, 2.979, 18.649], [9.394, 3.474, 23.122], [2.396, 10.195, 21.736], [9.272, 7.465, 19.362], [5.891, 3.471, 23.121], [7.014, 2.525, 18.563], [0.645, 7.429, 23.495], [9.398, 8.723, 23.123], [3.429, 1.715, 15.701], [2.395, 2.223, 21.536], [2.119, 9.439, 18.394], [4.144, 0.809, 22.021], [4.142, 6.057, 22.015], [6.088, 10.101, 19.033], [5.898, 7.469, 21.532], [6.447, 6.78, 17.279], [7.64, 2.176, 23.493], [0.672, 8.917, 16.685], [2.214, 6.68, 17.625], [2.548, 0.946, 18.851], [7.645, 7.426, 23.488], [0.644, 6.062, 22.019], [5.859, 6.898, 19.257], [0.64, 4.623, 23.548], [7.671, 0.52, 19.957], [3.609, 3.367, 14.372], [7.779, 4.208, 16.581], [4.143, 4.617, 23.543], [0.031, 1.862, 15.956], [0.738, 6.646, 19.846], [9.4, 2.225, 21.538], [2.395, 8.721, 23.121], [4.627, 8.577, 19.048], [2.956, 3.092, 18.888], [5.284, 8.66, 15.006], [7.302, 8.456, 19.233], [7.643, 4.618, 23.544], [9.522, 3.513, 19.214], [9.397, 10.195, 21.735], [7.721, 6.071, 19.928], [0.247, 3.775, 16.584], [5.894, 4.942, 21.729], [2.65, 7.72, 19.402], [9.367, 5.956, 18.006], [4.146, 7.424, 23.488], [2.393, 7.472, 21.535], [9.405, 7.475, 21.536], [1.785, 1.467, 17.02], [7.643, 6.057, 22.017], [9.897, 8.921, 18.217], [2.391, 4.945, 21.733], [7.644, 0.807, 22.022], [4.147, 9.866, 23.546], [7.643, 9.867, 23.547], [0.647, 9.871, 23.552], [6.032, 5.257, 15.956], [9.95, 7.69, 15.791], [5.15, 2.566, 12.337], [7.593, 6.262, 14.888], [7.072, 1.926, 16.434], [7.458, 8.474, 15.86], [1.565, 5.744, 15.264], [1.403, 2.124, 14.445], [1.109, 4.499, 18.625], [9.867, 4.693, 13.832], [6.14, 4.236, 14.079], [2.586, 2.083, 11.719], [1.528, 4.211, 13.759], [9.169, 1.371, 17.362], [8.012, 5.293, 12.796], [8.883, 8.245, 11.238], [0.253, 10.336, 15.461], [9.778, 0.736, 12.609], [9.653, 5.552, 15.794], [4.166, 5.994, 15.809], [1.448, 0.354, 12.882]]}, "run_times": ["melt and quench of 2 cells with the learned potential PET-MAD, 64 runs (164 atoms): 2,017 to 5,329 s each on 4 vCPUs (AMD EPYC, Intel Xeon).", "r²SCAN relaxation, 128 runs (164 atoms): 129 to 757 s each on 16 vCPUs (AMD EPYC, Intel Xeon).", "HSE06 single point, 4 runs (164 atoms): 446 to 732 s each on 16 vCPUs (AMD EPYC, Intel Xeon)."]}